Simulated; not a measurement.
{"formula": "BaBe2Si2O7", "space_group": "Pnma", "property": "Bader charges", "method": {"name": "r²SCAN, with Bader's analysis of the density", "program": "our DFT code", "known_error": "In our tests on over 100 crystals, our DFT code's and VASP's mean charges of an element differed by 0.01 e in the median, and by about 0.3 e at most, in perchlorates, where our DFT code's match a calculation with all the electrons."}, "notes": ["A Bader charge is not an oxidation state: in a salt it's usually smaller, and in an alloy it also counts how the atoms share the space.", "Our own script averages the atoms' charges, and gives any maximum of the density on a bond between two like atoms of a non-metal or metalloid to those atoms.", "The remaining notes are on the crystal's structure and ground state.", "The gap in r²SCAN is typically 20 to 30% too narrow, by our tests."], "structure": {"cell": {"a": 9.812, "b": 11.677, "c": 4.676}, "sites": [["Ba", "4c", 0.1517, 0.25, 0.2492], ["Be", "8d", 0.1627, 0.0007, 0.7013], ["Si", "8d", 0.0884, 0.6217, 0.199], ["O", "4c", 0.3548, 0.25, 0.7937], ["O", "8d", 0.0702, 0.1143, 0.7172], ["O", "8d", 0.108, 0.6126, 0.857], ["O", "8d", 0.1878, 0.5292, 0.3571]], "relaxed_in": "r²SCAN", "starting_structure": "a measured one from the Crystallography Open Database"}, "values": {"mean_charges_e": {"Ba": 1.69, "Be": 1.76, "Si": 3.32, "O": -1.69}, "mean_basin_volumes_Å3": {"Ba": 23.8, "Be": 1.4, "Si": 2.7, "O": 14.6}}, "ground_state": {"method": "r²SCAN", "program": "our DFT code", "energy_above_hull_meV_per_atom": 0, "magnetic_order": "none"}, "run_times": {"this_property": ["Our DFT code, r²SCAN single point with Bader charges (48 atoms, 72 k-points): 29 s on 16 vCPUs (AMD EPYC)."]}}